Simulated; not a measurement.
{"formula": "TiMo", "space_group": "Cmmm", "property": "relaxed structure and formation energy", "method": {"name": "r²SCAN", "program": "dft", "known_error": "On alloys and other crystals with few anions or none in our tests, it missed measured formation enthalpies by 0.05 eV per atom and volumes by 1.5% on average. Its competing phases and elements may have used any of our builds. Put on one zero, their energies agreed within 0.13 meV per atom in nine of ten, but about one magnetic run in fifty ended in another state."}, "notes": ["A learned potential took the relaxation's first steps, and DFT finished it. No distortion of lower symmetry was looked for, except any that an order of spins or orbitals brings, so the crystal may be unstable against one.", "The hull is built from a list of measured and predicted phases of these elements, in the same method. Most of those were relaxed by a learned potential and then loosely by DFT, which in a few left the potential's cell as it was.", "In our tests the cohesive energies of 22 transition metals missed by 0.4 eV per atom on average, and a compound carries its elements' errors in proportion.", "The states at the Fermi level are averaged over about 0.1 eV.", "The formation energy is relative to ω-Ti (lower in r²SCAN than its usual form) and bcc Mo.", "The relaxed crystal is itself among the listed phases, one from the Materials Project."], "values": {"formation_energy_eV_per_atom": -0.063, "energy_above_hull_meV_per_atom": 55, "cohesive_energy_eV_per_atom": 5.22, "band_gap_eV": 0.0, "states_at_fermi_level_per_eV_per_atom": 1.09, "unenhanced_sommerfeld_coefficient_mJ_per_K2_per_mol_of_atoms": 2.57, "density_g_per_cm3": 7.55, "volume_Å3_per_atom": 15.81, "magnetic_order": "none", "dimensions_of_bonding": 3, "is_polar": false, "nearest_neighbours_Å": {"Ti–Mo": 2.66}, "neighbours": {"Ti": "8 Mo (4 at 2.66 and 4 at 3.16 Å) and 6 Ti (4 at 2.82 and 2 at 3.18 Å)", "Mo": "8 Ti (4 at 2.66 and 4 at 3.16 Å) and 6 Mo (4 at 2.82 and 2 at 3.18 Å)"}, "lowest_mixture_of_other_formulas": [{"formula": "Ti3Mo2", "space_group": "R-3m", "share_of_atoms": 0.625, "formation_energy_eV_per_atom": -0.101, "structure_is_by_analogy": true}, {"formula": "TiMo2", "space_group": "I4/mmm", "share_of_atoms": 0.375, "formation_energy_eV_per_atom": -0.147, "structure_is_from": "OQMD"}], "energy_above_that_mixture_meV_per_atom": 55}, "structure": {"cell": {"a": 3.182, "b": 4.664, "c": 4.261}, "sites": [["Ti", "2a", 0, 0, 0], ["Mo", "2c", 0.5, 0, 0.5]], "relaxed_in": "r²SCAN", "before_relaxation": {"source": "a calculated one from the Materials Project", "space_group": "Cmmm", "cell": {"a": 3.187, "b": 4.721, "c": 4.251}, "sites": [["Ti", "2a", 0, 0, 0], ["Mo", "2c", 0.5, 0, 0.5]]}}, "notes_on_the_results": {"notes": ["Another structure of this formula, one from Alexandria in space group Imma, lies 48 meV per atom below the crystal. That structure has a formation energy of −0.111 eV per atom and 16.0 Å³ per atom, and is listed with 4 atoms in its primitive cell. On its own mesh of k-points, that structure's gap is zero in r²SCAN.", "No lower state came from starting with parallel or opposed spins."]}, "run_times": {"relaxation_and_ground_state": ["The learned potential PET-MAD, first guess at the structure, which DFT may not use (2 atoms): 12 s on 4 vCPUs (AMD EPYC).", "r²SCAN single point, 16 runs: from 5 s (2 atoms, 288 k-points, spin-polarised) to 18 s (4 atoms, 1,024 k-points, spin-polarised, light settings) on 4 vCPUs, summing to 2.6 min.", "r²SCAN relaxation, 2 runs (2 atoms, 5 steps): 20 s (6,272 k-points) and 26 s (3,240 k-points) on 4 vCPUs (Intel Xeon).", "r²SCAN single point with band energies (2 atoms, 1,440 k-points, bands at 993 k-points): 6 s on 4 vCPUs (Intel Xeon 6975P-C).", "Together these used 15 vCPU-minutes."]}}